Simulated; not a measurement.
{"formula": "Y5AuGa4", "space_group": "P4/mmm", "property": "optical response and colour of a metal", "method": {"name": "r²SCAN", "program": "dft", "known_error": "In our tests on 21 metals, its reflectance near 633 nm missed the measured one by 4 percentage points in the median, but by 19 to 28 in copper, TiN and AuAl₂, and in an earlier test by 38 in VN."}, "notes": ["The spectrum is that of independent particles, without local fields or spin–orbit coupling. The free electrons' damping isn't calculated, but taken as 0.1 eV. The transitions between bands are smeared by 0.1 eV, and their lifetimes, which would smooth peaks and dips, are left out.", "A reflectance is a flat surface's at normal incidence, and the colour is that of its mirror reflection in daylight. They and ε are means over polarisations. The film is free-standing and has that mean ε, and the sunlight is AM1.5G. The sphere is far smaller than the wavelength, and a value for a range is a mean over photon energy.", "The lowest plasmon is taken as the first energy at which ε₁ rises through zero with an ε₂ under 2, or under 5 if that zero is sharp. The strongest peak of energy loss can lie far higher. Over 8 eV ε₁ often grazes zero, so the plasmon can be many eV wide, and another zero could have counted. Its energy hasn't been tested against measurement."], "values": {"unscreened_plasma_energy_of_free_electrons_eV": 3.32, "least_unscreened_plasma_energy_over_polarisations_eV": 2.17, "polarisation_of_plasmon_and_onset": "across c", "lowest_plasmon_eV": 13.31, "interband_onset_eV": null, "reflectance_percent": {"450 nm": 60, "550 nm": 60, "633 nm": 60, "650 nm": 60}, "permittivity_at_633_nm": {"ε1": -3.6, "ε2": 26}, "interband_ε2": {"0.5 eV": 44, "0.75 eV": 38, "1 eV": 32, "1.25 eV": 42, "1.5 eV": 33, "2 eV": 25, "3 eV": 13, "5 eV": 5.3}, "plasmonic_quality_−ε1/ε2_at_633_nm": 0.14, "colour_CIELAB": {"L*": 82, "a*": 0, "b*": 0, "C*": 0}, "sunlight_absorbed_by_an_opaque_piece_percent": 39, "daylight_through_a_10_nm_film_percent": 19, "width_of_hyperbolic_range_eV": 0.0, "absorption_of_a_small_sphere_in_water_um2_per_um3": {"400 to 700 nm": 14, "700 to 1350 nm": 3.8}, "mean_interband_ε2_from_800_to_2500_nm": 38}, "structure": {"cell": {"a": 3.575, "c": 17.835}, "sites": [["Y", "1a", 0, 0, 0], ["Y", "2g", 0, 0, 0.1993], ["Y", "2g", 0, 0, 0.3997], ["Au", "1d", 0.5, 0.5, 0.5], ["Ga", "2h", 0.5, 0.5, 0.0989], ["Ga", "2h", 0.5, 0.5, 0.2984]], "relaxed_in": "r²SCAN", "starting_structure": "a guess, made by putting other elements into a known structure and scaling its cell"}, "ground_state": {"method": "r²SCAN", "program": "dft", "energy_above_hull_meV_per_atom": 104, "magnetic_order": "none"}, "notes_on_the_results": {"notes": ["The free electrons' plasma energy is 3.32 eV (3.8 across c and 2.2 along c). The plasmon is given for light polarised across c, where the crystal conducts best. That polarisation's ε₁ first rises through zero at 0.70 eV, but with an ε₂ of 31 that is too damped to count as a plasmon. The lowest zero that is sharp, or has little loss, is the plasmon at 13.31 eV.", "Up to 8 eV, the mean ε₂ of the transitions between bands has local peaks of 42 at 1.3 eV and 6.8 at 6.3 eV. For light polarised across c, the ε₂ of the transitions between bands is already over 1 at 0.3 eV, the lowest energy that is looked at, so no onset is given. A clear window, in which it stays under 1 just above the plasmon, is looked for only where the plasmon lies under 5 eV.", "The absorption of a small sphere of it in water has no strong, clear peak between 0.5 and 5 eV, but rises to 84 μm² per μm³ by 5 eV. The sphere's plasmon needs ε₁ near −3.5 and a small ε₂.", "From 0.3 eV, the lowest energy that is looked at, to 0.69 eV, ε₁ is negative for one polarisation and positive for another, and that is the widest of several such stretches. But to count as hyperbolic it has to be larger in size than ε₂ in both, and no such range is 0.05 eV wide. Within that stretch it comes nearest at 0.44 eV, where ε is −29 + 43i across c and 34 + 76i along c."]}, "run_times": {"this_property": ["r²SCAN single point with independent-particle optics (10 atoms, 288 k-points, 157 bands, k·p interpolation between the k-points): 2.1 min on 4 vCPUs (AMD EPYC)."]}}